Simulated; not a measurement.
{"formula": "SrO2", "space_group": "I4/mmm", "property": "relaxed structure and ground state", "method": {"name": "r²SCAN+D4", "program": "dft", "in_general": "The crystal is relaxed with density functional theory in a plane-wave PAW code, using r²SCAN+D4, with spin. That is r²SCAN, a meta-GGA functional, with the D4 correction for dispersion forces. DFT starts from a learned potential's guess (PET-MAD or PET-OMat) where that lies near the starting structure, and from the starting structure too where the guess goes far. A few collinear magnetic orders are tried wherever a moment survives, and the relaxation keeps the starting symmetry unless such an order lowers it. All this is at 0 K, for perfectly ordered crystals, without zero-point energy, spin–orbit coupling or a Hubbard U. D4 adds an attraction between pairs of atoms, whose strength goes by their elements, their numbers of neighbours and their estimated charges, and a term for triples. For many elements the pairs' strength can change abruptly with the number of neighbours, which put steps of up to 40 meV per atom in the energies of their measured crystals as we scaled the cells. Such steps turned up with Be, Na, Mg, K, Ca, Cr, Mn, Fe, Co, Ni, Rb, Sr, Tc, Ru, Pd, In, Sn, Cs, Ba, Eu, Re, Os, Tl and Pb, though seldom with some of them. Smaller ones, of up to about 7 meV per atom, also turned up with some of the other elements, most often Mo and W."}, "notes": ["The dispersion term of r²SCAN+D4 can change abruptly with an atom's number of neighbours. As we scaled measured crystals' cells, this put steps of up to 14 meV per atom in the energies of some with Sr. We didn't check this crystal or its elements' references for such a step. One could make its cell and energy wrong."], "values": {"volume_Å3_per_atom": 13.81, "density_g_per_cm3": 4.79, "formation_energy_eV_per_atom": -2.132, "band_gap_eV": 3.48, "least_direct_gap_eV": 3.48, "magnetic_order": "none"}, "structure": {"cell": {"a": 3.53, "c": 6.65}, "sites": [["Sr", "2a", 0, 0, 0], ["O", "4e", 0, 0, 0.3882]], "relaxed_in": "r²SCAN+D4", "starting_structure": "a measured one from the Crystallography Open Database", "before_relaxation": {"space_group": "I4/mmm", "cell": {"a": 3.55, "c": 6.55}, "sites": [["Sr", "2a", 0, 0, 0], ["O", "4e", 0, 0, 0.397]]}}, "measured": ["Measured at an unlisted temperature: a = 3.550 Å and c = 6.550 Å (Zeitschrift für Kristallographie 92, 344, 1935; COD 1010114). Cells that old were often given in kX units, and so may be 0.2% too short. The relaxed volume is 0.4% larger. In the measured cell, the relaxed fractional coordinates put every atom within 0.06 Å of its measured place."], "notes_on_the_results": {"notes": ["Relaxed SrO₂: space group I4/mmm, 3 atoms in the primitive cell, 13.81 Å³ per atom, 4.79 g/cm³", "Neighbours: Sr has 10 O (2 at 2.58 and 8 at 2.60 Å). O has 1 O at 1.49 Å and 5 Sr (1 at 2.58 and 4 at 2.60 Å). The shortest Sr–Sr distance is 3.53 Å.", "Formation energy: −2.132 eV per atom, from fcc Sr (space group Fm-3m, ferromagnetic in r²SCAN+D4, unlike the real metal; the moments lower it by about 8 meV per atom) and O₂ molecules.", "Magnetism: no moments survive from a start with parallel spins.", "Band gap (r²SCAN+D4): 3.48 eV, direct, at the zone-boundary point k = (0, 0, 1). Here k is in the reciprocal axes of the conventional cell."]}, "run_times": {"this_calculation": ["r²SCAN+D4 single point, 2 runs (3 atoms): 5 s (200 k-points, spin-polarised) and 5 s (972 k-points) on 4 vCPUs (AMD EPYC).", "r²SCAN+D4 relaxation (3 atoms, 200 k-points, 5 steps): 5 s on 4 vCPUs (AMD EPYC).", "r²SCAN+D4 single point with band energies, 2 runs (3 atoms, 200 k-points): 3 s (bands at 10 k-points) and 5 s (bands at 114 k-points) on 4 vCPUs (AMD EPYC).", "Together these used 92 vCPU-seconds."]}}